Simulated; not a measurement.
{"formula": "Mn6Rh5Au", "space_group": "Immm", "property": "altermagnetism and spin splitting", "method": {"name": "r²SCAN", "program": "dft", "known_error": "Its classing of a given order agreed with a second analysis for all 137 antiferromagnets in our tests, so it is as sure as the calculated order and structure."}, "notes": ["These values belong to the calculated collinear order, which may well not be the real one, and another order would have others.", "The values leave out spin–orbit coupling.", "The remaining notes are on the crystal's structure and ground state.", "A non-collinear magnetic order, of which none was calculated, may be lower.", "r²SCAN can give a metal moments that are too large, or that the real one lacks, and can choose the wrong order.", "r²SCAN's large moments on Mn made several metals' volumes over 5% too large in our tests."], "caution": "The crystal's structure or ground state is in some doubt; see the notes after the results.", "structure": {"cell": {"a": 4.356, "b": 6.072, "c": 13.069}, "sites": [["Mn", "4g", 0, 0.2418, 0], ["Mn", "8l", 0, 0.2543, 0.3299], ["Rh", "2b", 0, 0.5, 0.5], ["Rh", "4i", 0, 0, 0.1664], ["Rh", "4j", 0.5, 0, 0.3346], ["Au", "2c", 0.5, 0.5, 0]], "relaxed_in": "r²SCAN", "starting_structure": "a calculated one from the Alexandria database"}, "values": {"is_altermagnet": false, "largest_spin_moment_within_a_sphere_μB": 3.97, "best_other_order_less_best_altermagnet_meV_per_magnetic_atom": -53}, "ground_state": {"method": "r²SCAN", "program": "dft", "energy_above_hull_meV_per_atom": 8, "magnetic_order": "antiferromagnetic"}, "notes_on_the_results": {"notes": ["In the calculated order, spins are parallel out to 2.98 Å, and opposed in half of the Mn2–Mn2 pairs at 3.02 Å and in all at 3.09 Å. An element's sites are numbered as they come in the structure. The real crystal's pattern can be another.", "It isn't an altermagnet, since a translation takes one spin's atoms to the other's, which makes the two spins' bands the same at every k-point. Of the orders that were searched, the best altermagnet lies 53 meV per Mn higher. That compares the best order of each sort on the structure and k-points of the search's rougher runs, and so leaves out what each gains by relaxing.", "The remaining notes are on the crystal's structure and ground state.", "In its magnetic order, a distortion shifts atoms by up to 0.02 Å, which is averaged out in the structure that is given."]}}